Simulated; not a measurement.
{"formula": "Al2TeO6", "space_group": "Pnnm", "property": "electric field gradients and quadrupole couplings", "method": {"name": "r²SCAN", "program": "dft", "known_error": "In our tests on 74 crystals, 83 quadrupole couplings of various elements lay typically 10% from the measured ones, and within 25% four times in five, though small ones can be far off."}, "notes": ["The gradients are for atoms at rest. Vzz is the tensor's principal value of largest size. A coupling is the size of eQVzz/h, for the isotope's tabulated quadrupole moment Q (Stone, IAEA, INDC(NDS)-0833, 2021). A site's number counts its element's sites in the structure's order.", "Spin–orbit coupling is left out, which can move the gradients at and beside Te. In our tests it moved some heavy elements' by next to nothing, and Bi's in Bi₂Se₃ by over half.", "The remaining notes are on the crystal's structure and ground state.", "The gap in r²SCAN is typically 20 to 30% too narrow, by our tests."], "caution": "Some of these results are doubtful; see the notes after them.", "values": {"sites": {"Al": {"Vzz_1e21_V_per_m2": 1.12, "asymmetry": 0.48, "Vzz_axis": "at 83° to its shortest bond (to O)", "isotope": "27Al", "quadrupole_coupling_size_MHz": 3.95, "highest_NQR_line_MHz": 1.14}, "Te": {"Vzz_1e21_V_per_m2": -9.93, "asymmetry": 0.37}, "O1": {"Vzz_1e21_V_per_m2": 10.6, "asymmetry": 0.57, "isotope": "17O", "quadrupole_coupling_size_MHz": 6.55, "highest_NQR_line_MHz": 1.86}, "O2": {"Vzz_1e21_V_per_m2": -10.4, "asymmetry": 0.89, "isotope": "17O", "quadrupole_coupling_size_MHz": 6.43, "highest_NQR_line_MHz": 1.73}}}, "structure": {"cell": {"a": 4.475, "b": 4.982, "c": 8.182}, "sites": [["Al", "4e", 0, 0, 0.1874], ["Te", "2c", 0, 0.5, 0], ["O", "4g", 0.2008, 0.1674, 0], ["O", "8h", 0.2364, 0.6683, 0.1693]], "relaxed_in": "r²SCAN", "starting_structure": "a calculated one from the Alexandria database"}, "ground_state": {"method": "r²SCAN", "program": "dft", "energy_above_hull_meV_per_atom": 88, "magnetic_order": "none"}, "notes_on_the_results": {"notes": ["By Löwdin's projections, Al's p orbital along the axis of Vzz holds 0.40 electrons, and the two across it 0.42 each on average. These counts move charge from anions to cations, so they compare only between sites with like neighbours, and to about 0.03 electron. In our tests an imbalance of under 0.2 electron followed the gradient poorly.", "Where the asymmetry is near 1, Vzz's sign and axis say little.", "The remaining notes are on the crystal's structure and ground state.", "The crystal lies 88 meV per atom above another structure of this formula, one built by analogy with a form of Ga₂TeO₆, in space group P4_2/mnm."]}, "run_times": {"this_property": ["r²SCAN single point with electric field gradients (18 atoms, 216 k-points): 17 s on 4 vCPUs (Intel Xeon).", "r²SCAN single point (18 atoms, 216 k-points): 27 s on 4 vCPUs (Intel Xeon).", "Together these used 2.9 vCPU-minutes."]}}